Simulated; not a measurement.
{"formula": "KNiInF6", "space_group": "P-31c", "property": "orbital make-up of the electronic states", "method": {"name": "r²SCAN+U (U = 2.4 eV on Ni), with Löwdin's projections of the states", "program": "our DFT code", "known_error": "In our tests on eleven compounds of Cr to Ni, VASP's U, which acts on other orbitals than our DFT code's, gave the d states 1 to 9 points more of the valence edge, in one made the lowest empty state another band's, and moved the d states' centre up by up to 0.4 eV and the anion's p down by up to 0.6 in the five where those were compared, while another choice of orbitals often changes a share by 10 to 60% of itself."}, "notes": ["Our DFT code projects the states on free atoms' orbitals, made orthogonal by Löwdin's method, and our own script averages over energy, so counts and shares are approximate.", "A shell's centre is the mean energy of the middle 80% of its filled states, over all its element's atoms, and its marks are the means around their 10% and 90% points. Its count includes its share of the bonds, so a formally empty shell has one too.", "What a shell has below the lowest energy that is counted, as in the 2s bands of N, O and F, is left out, so its count can be short.", "Energies are from the valence-band top, and states are counted down to −12 eV, or −17 for K 3p and In 5s. A shell may have gaps between its marks, so its centre is a mean and needn't be a level. Weight in a distant band can pull a mark far out, and the centre too.", "The U lowers the filled states of the shell that it acts on and raises the empty ones, so these figures depend on its size.", "The shares of the highest filled and the lowest empty state are means over any states that are degenerate with them. Those within 0.3 eV can differ, since a flatter band nearby can outweigh that state.", "These states are calculated without spin–orbit coupling, which would split In 5p.", "The remaining notes are on the crystal's structure and ground state.", "In our tests on five chlorides and bromides, the gap in r²SCAN with a U was up to 1.5 eV too narrow. We have tested no fluoride, whose gap may be several eV too narrow.", "r²SCAN+U can choose the wrong magnetic order, or give one to a crystal that really has none."], "caution": "Some of these results are doubtful; see the notes after them.", "structure": {"cell": {"a": 5.459, "c": 11.331}, "sites": [["K", "2b", 0, 0, 0], ["In", "2c", "1/3", "2/3", 0.25], ["Ni", "2d", "2/3", "1/3", 0.25], ["F", "12i", 0.0097, 0.3766, 0.6519]], "relaxed_in": "r²SCAN+U (U = 2.4 eV on Ni)", "starting_structure": "a guess, made by putting other elements into a known structure and scaling its cell"}, "values": {"filled_shells": {"K 3p": {"electrons_per_atom": 6.0, "centre_eV": -9.91, "lower_mark_eV": -9.9, "upper_mark_eV": -9.9}, "In 5s": {"electrons_per_atom": 0.4, "centre_eV": -5.01, "lower_mark_eV": -5.1, "upper_mark_eV": -3.9}, "In 5p": {"electrons_per_atom": 0.5, "centre_eV": -3.47, "lower_mark_eV": -4.2, "upper_mark_eV": -1.9}, "Ni 3d": {"electrons_per_atom": 8.1, "centre_eV": -1.32, "lower_mark_eV": -4.3, "upper_mark_eV": 0.0}, "F 2p": {"electrons_per_atom": 5.7, "centre_eV": -2.49, "lower_mark_eV": -4.2, "upper_mark_eV": -1.2}}, "shares_within_0.3_eV_of_the_valence_band_top_percent": {"Ni 3d": 67, "F 2p": 32, "the rest": 1}, "shares_within_0.3_eV_of_the_conduction_band_bottom_percent": {"In 5s": 30, "F 2p": 11, "In 5p": 1, "the rest": 58}, "shares_of_the_highest_filled_state_percent": {"Ni 3d": 77, "F 2p": 22}, "shares_of_the_lowest_empty_state_percent": {"In 5s": 27, "F 2p": 9, "the rest": 64}, "other_spins_edge_below_the_valence_band_top_eV": 0.15, "other_spins_edge_above_the_conduction_band_bottom_eV": 0.06, "top_and_bottom_have_opposite_spins": true}, "ground_state": {"method": "r²SCAN+U", "program": "our DFT code", "energy_above_hull_meV_per_atom": 28, "magnetic_order": "ferromagnetic", "kind_of_order_is_decided_in_this_method": false}, "notes_on_the_results": {"notes": ["The highest energy at which K 3p holds most of the states is −9.83 eV, and the next band begins 4.70 eV above that.", "The rest of the states lies in shells that aren't named, such as most elements' outer s, or in no orbital, as between the atoms. At the conduction-band bottom it is so large that the named shells are a poor description. Most metals' empty p shells aren't projected on, so their neighbours' counts and shares take in part of that weight.", "The remaining notes are on the crystal's structure and ground state.", "The magnetic order is undecided, since the lowest states are too close to rank with confidence."]}, "run_times": {"this_property": ["Our DFT code, r²SCAN+U single point with density of states (18 atoms, 108 k-points, 720-point k-mesh for the density of states, spin-polarised): 43 s on 16 vCPUs (Intel Xeon)."]}}